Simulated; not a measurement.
{"formula": "La6Ag3Zn", "space_group": "P2_1/m", "property": "Bader charges", "method": {"name": "r²SCAN, with Bader's analysis of the density", "program": "our DFT code", "known_error": "In our tests on over 100 crystals, our DFT code's and VASP's mean charges of an element differed by 0.01 e in the median, and by about 0.3 e at most, in perchlorates, where our DFT code's match a calculation with all the electrons."}, "notes": ["Sites are numbered by element in the order of the structure's list, and are given only where an element's atoms differ by 0.05 e or more.", "A Bader charge is not an oxidation state: in a salt it's usually smaller, and in an alloy it also counts how the atoms share the space.", "Our own script averages the atoms' charges, and gives any maximum of the density on a bond between two like atoms of a non-metal or metalloid to those atoms.", "Electrons between the atoms, as in an electride, count as an atom's unless the density has a maximum there."], "values": {"mean_charges_e": {"La": 1.0, "Ag": -1.46, "Zn": -1.59}, "charges_of_unlike_sites_e": {"La1": 1.14, "La2": 1.01, "La3": 1.12, "La4": 0.64, "La5": 0.93, "La6": 1.13, "Ag1": -1.39, "Ag2": -1.76, "Ag3": -1.24}, "mean_basin_volumes_Å3": {"La": 28.0, "Ag": 32.0, "Zn": 32.4}}, "structure": {"cell": {"a": 9.41, "b": 5.178, "c": 12.486, "beta": 103.11}, "sites": [["La", "2e", 0.0301, 0.25, 0.1042], ["La", "2e", 0.1556, 0.25, 0.7167], ["La", "2e", 0.3865, 0.25, 0.367], ["La", "2e", 0.6179, 0.25, 0.1528], ["La", "2e", 0.6268, 0.25, 0.8877], ["La", "2e", 0.7935, 0.25, 0.4893], ["Ag", "2e", 0.0454, 0.25, 0.3583], ["Ag", "2e", 0.2775, 0.25, 0.9696], ["Ag", "2e", 0.8372, 0.25, 0.7398], ["Zn", "2e", 0.4385, 0.25, 0.6398]], "relaxed_in": "r²SCAN", "starting_structure": "a calculated one from the Alexandria database"}, "ground_state": {"method": "r²SCAN", "program": "our DFT code", "energy_above_hull_meV_per_atom": 32, "magnetic_order": "none"}, "run_times": {"this_property": ["Our DFT code, r²SCAN single point with Bader charges (20 atoms, 150 k-points): 48 s on 16 vCPUs (Intel Xeon)."]}}